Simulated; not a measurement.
{"formula": "Sr4CaMg", "space_group": "C2/c", "property": "relaxed structure and formation energy", "method": {"name": "r²SCAN", "program": "dft", "known_error": "On alloys and other crystals with few anions or none in our tests, it missed measured formation enthalpies by 0.05 eV per atom and volumes by 1.5% on average. Its competing phases and elements may have used any of our builds. Put on one zero, their energies agreed within 0.13 meV per atom in nine of ten, but about one magnetic run in fifty ended in another state."}, "notes": ["A learned potential took the relaxation's first steps, and DFT finished it. No distortion of lower symmetry was looked for, except any that an order of spins or orbitals brings, so the crystal may be unstable against one.", "The hull is built from a list of measured and predicted phases of these elements, in the same method. Most of those were relaxed by a learned potential and then loosely by DFT, which in a few left the potential's cell as it was.", "The states at the Fermi level are averaged over about 0.1 eV.", "A label such as Sr1 counts that element's sites, in the structure's order.", "The formation energy is relative to fcc Sr (ferromagnetic in r²SCAN, unlike the real metal; the moments lower that metal by about 8 meV per Sr atom), fcc Ca and hcp Mg."], "caution": "Some of these results are doubtful; see the notes after them.", "values": {"formation_energy_eV_per_atom": 0.044, "energy_above_hull_meV_per_atom": 79, "cohesive_energy_eV_per_atom": 1.79, "band_gap_eV": 0.0, "states_at_fermi_level_per_eV_per_atom": 1.07, "unenhanced_sommerfeld_coefficient_mJ_per_K2_per_mol_of_atoms": 2.51, "density_g_per_cm3": 2.29, "volume_Å3_per_atom": 50.1, "magnetic_order": "ferromagnetic", "kind_of_order_is_decided_in_this_method": false, "net_moment_μB_per_formula_unit": 0.21, "dimensions_of_bonding": 3, "is_polar": false, "nearest_neighbours_Å": {"Mg–Mg": 3.54, "Sr–Mg": 3.6, "Sr–Ca": 3.95}, "neighbours": {"Sr1": "2 Mg at 3.60 and 3.62 Å (59° apart), 2 Ca at 4.06 and 4.19 Å and 7 Sr at 4.15 to 4.37 Å", "Sr2": "2 Mg at 3.70 and 3.73 Å, 3 Ca (1 at 3.95, 1 at 4.19 and 1 at 4.23 Å) and 7 Sr at 4.20 to 4.57 Å", "Ca": "10 Sr at 3.95 to 4.23 Å", "Mg": "2 Mg at 3.54 Å and 8 Sr at 3.60 to 3.73 Å"}, "lowest_mixture_of_other_formulas": [{"formula": "Sr", "share_of_atoms": 0.5}, {"formula": "CaMg2", "space_group": "P6_3/mmc", "share_of_atoms": 0.25, "formation_energy_eV_per_atom": -0.131, "structure_is_from": "the Materials Project"}, {"formula": "Sr2Ca", "space_group": "P-3m1", "share_of_atoms": 0.25, "formation_energy_eV_per_atom": -0.01, "structure_is_from": "our own calculations"}], "energy_above_that_mixture_meV_per_atom": 79}, "structure": {"cell": {"a": 10.934, "b": 16.41, "c": 7.084, "beta": 108.93}, "sites": [["Sr", "8f", 0.1098, 0.1787, 0.0585], ["Sr", "8f", 0.2168, 0.4122, 0.3623], ["Ca", "4e", 0, 0.6105, 0.25], ["Mg", "4e", 0, 1, 0.25]], "relaxed_in": "r²SCAN", "before_relaxation": {"source": "a calculated one from the Alexandria database", "space_group": "C2/c", "cell": {"a": 10.697, "b": 16.174, "c": 7.151, "beta": 109.65}, "sites": [["Sr", "8f", 0.1069, 0.1795, 0.0556], ["Sr", "8f", 0.2159, 0.4066, 0.3646], ["Ca", "4e", 0, 0.6067, 0.25], ["Mg", "4e", 0, 0.9993, 0.25]]}}, "notes_on_the_results": {"notes": ["Another structure of this formula, one from Alexandria in space group P4/mmm, lies 44 meV per atom below the crystal. That structure has a formation energy of 0.000 eV per atom and 47.8 Å³ per atom, and is listed with 6 atoms in its primitive cell. On its own mesh of k-points, that structure's gap is zero in r²SCAN.", "The magnetic order is undecided, since no order with opposed spins was tried. DFT often gives a metal weak moments that the real one lacks, so this one's may not be real."]}, "run_times": {"relaxation_and_ground_state": ["The learned potential PET-MAD, first guess at the structure, which DFT may not use (12 atoms): 8 s on 4 vCPUs (AMD EPYC).", "r²SCAN single point, 2 runs (12 atoms): 29 s (75 k-points, light settings) and 1.9 min (24 k-points, spin-polarised) on 4 vCPUs (Intel Xeon).", "r²SCAN single point, 2 runs (12 atoms, 75 k-points, spin-polarised, light settings): 30 s to 1.8 min each on 16 vCPUs (Intel Xeon).", "r²SCAN relaxation, 4 runs (12 atoms): from 45 s (80 k-points, 6 steps) to 4.2 min (175 k-points, spin-polarised, 3 steps) on 16 vCPUs (Intel Xeon), summing to 8.5 min.", "r²SCAN single point with band energies (12 atoms, 175 k-points, bands at 136 k-points, spin-polarised): 3.5 min on 16 vCPUs (Intel Xeon).", "Together these used 4.0 vCPU-hours."]}}